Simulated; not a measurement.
{"formula": "Li2TiTaIr2Ga2", "space_group": "P-4m2", "property": "relaxed structure and formation energy", "method": {"name": "r²SCAN", "program": "dft", "known_error": "On alloys and other crystals with few anions or none in our tests, it missed measured formation enthalpies by 0.05 eV per atom and volumes by 1.5% on average. Its competing phases and elements may have used any of our builds. Put on one zero, their energies agreed within 0.13 meV per atom in nine of ten, but about one magnetic run in fifty ended in another state."}, "notes": ["A learned potential took the relaxation's first steps, and DFT finished it. No distortion of lower symmetry was looked for, except any that an order of spins or orbitals brings, so the crystal may be unstable against one.", "The values with spin–orbit coupling rest on a further run, with no atom moved. All the others leave it out.", "The hull is built from a list of measured and predicted phases of these elements, in the same method. Most of those were relaxed by a learned potential and then loosely by DFT, which in a few left the potential's cell as it was.", "In our tests the cohesive energies of 22 transition metals missed by 0.4 eV per atom on average, and a compound carries its elements' errors in proportion.", "The states at the Fermi level are averaged over about 0.1 eV.", "A label such as Ga1 counts that element's sites, in the structure's order.", "Our list of phases has no other structure of this formula, so none was compared."], "values": {"formation_energy_eV_per_atom": -0.677, "energy_above_hull_meV_per_atom": 0, "cohesive_energy_eV_per_atom": 5.14, "band_gap_eV": 0.0, "states_at_fermi_level_per_eV_per_atom": 0.81, "unenhanced_sommerfeld_coefficient_mJ_per_K2_per_mol_of_atoms": 1.92, "density_g_per_cm3": 11.24, "volume_Å3_per_atom": 14.16, "magnetic_order": "none", "formation_energy_with_spin_orbit_eV_per_atom": -0.679, "band_gap_with_spin_orbit_eV": 0.0, "states_at_fermi_level_with_spin_orbit_per_eV_per_atom": 0.81, "dimensions_of_bonding": 3, "is_polar": false, "nearest_neighbours_Å": {"Li–Ga": 2.61, "Li–Ti": 2.61, "Ir–Ga": 2.63, "Ta–Ir": 2.63}, "neighbours": {"Li": "2 Ti at 2.61 Å, 4 Ga (2 at 2.61 and 2 at 2.67 Å), 2 Ta at 2.67 Å and 6 Ir (1 at 3.00, 4 at 3.05 and 1 at 3.08 Å)", "Ti": "4 Li at 2.61 Å, 4 Ir at 2.65 Å and 6 Ga (2 at 3.04 and 4 at 3.05 Å)", "Ta": "4 Ir at 2.63 Å, 4 Li at 2.67 Å and 6 Ga (2 at 3.04 and 4 at 3.05 Å)", "Ir": "2 Ta at 2.63 Å, 4 Ga (2 at 2.63 and 2 at 2.65 Å), 2 Ti at 2.65 Å and 6 Li (1 at 3.00, 4 at 3.05 and 1 at 3.08 Å)", "Ga1": "4 Li at 2.61 Å, 4 Ir at 2.65 Å, 2 Ta at 3.04 Å and 4 Ti at 3.05 Å", "Ga2": "4 Ir at 2.63 Å, 4 Li at 2.67 Å, 2 Ti at 3.04 Å and 4 Ta at 3.05 Å"}, "lowest_mixture_of_other_formulas": [{"formula": "LiTaIrGa", "space_group": "F-43m", "share_of_atoms": 0.5, "formation_energy_eV_per_atom": -0.656, "structure_is_from": "our own calculations"}, {"formula": "Li2Ga", "space_group": "Cmcm", "share_of_atoms": 0.188, "formation_energy_eV_per_atom": -0.323, "structure_is_from": "the Materials Project"}, {"formula": "TiIrGa", "space_group": "P-62m", "share_of_atoms": 0.188, "formation_energy_eV_per_atom": -0.865, "structure_is_from": "Alexandria"}, {"formula": "TiIr", "space_group": "Cmmm", "share_of_atoms": 0.125, "formation_energy_eV_per_atom": -0.957, "structure_is_from": "OQMD"}], "energy_above_that_mixture_meV_per_atom": -7}, "structure": {"cell": {"a": 4.315, "c": 6.086}, "sites": [["Li", "2g", 0, 0.5, 0.2403], ["Ti", "1a", 0, 0, 0], ["Ta", "1c", 0.5, 0.5, 0.5], ["Ir", "2g", 0, 0.5, 0.7468], ["Ga", "1b", 0.5, 0.5, 0], ["Ga", "1d", 0, 0, 0.5]], "relaxed_in": "r²SCAN", "before_relaxation": {"source": "a calculated one from the Open Quantum Materials Database", "space_group": "P-4m2", "cell": {"a": 4.332, "c": 6.109}, "sites": [["Li", "2g", 0, 0.5, 0.239], ["Ti", "1a", 0, 0, 0], ["Ta", "1c", 0.5, 0.5, 0.5], ["Ir", "2g", 0, 0.5, 0.7475], ["Ga", "1b", 0.5, 0.5, 0], ["Ga", "1d", 0, 0, 0.5]]}}, "notes_on_the_results": {"notes": ["The formation energy is relative to bcc Li, ω-Ti (lower in r²SCAN than its usual form), bcc Ta, fcc Ir and α-Ga.", "No lower state came from starting with parallel or opposed spins."]}, "run_times": {"relaxation_and_ground_state": ["The learned potential PET-MAD, first guess at the structure, which DFT may not use (8 atoms): 8 s on 4 vCPUs (Intel Xeon).", "r²SCAN single point, 10 runs: from 5 s (8 atoms, 256 k-points, light settings) to 20 s (16 atoms, 128 k-points, spin-polarised, light settings) on 4 vCPUs (AMD EPYC), summing to 1.8 min.", "r²SCAN relaxation (8 atoms, 360 k-points, 5 steps): 10 s on 4 vCPUs (AMD EPYC).", "r²SCAN single point with band energies (8 atoms, 392 k-points, bands at 193 k-points): 9 s on 4 vCPUs (AMD EPYC).", "r²SCAN single point with density of states (8 atoms, 245 k-points, 1,960-point k-mesh for the density of states): 8 s on 4 vCPUs (AMD EPYC).", "r²SCAN+SOC single point with density of states (8 atoms, 245 k-points, 1,960-point k-mesh for the density of states): 22 s on 16 vCPUs (Intel Xeon).", "Together these used 15 vCPU-minutes."]}}